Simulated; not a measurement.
{"formula": "InAl2F9", "space_group": "P321", "property": "piezoelectric response", "method": {"name": "r²SCAN, from the Berry phases and stresses of strained cells, the Born charges and the vibrations at Γ, at 0 K", "program": "dft", "known_error": "In our tests of r²SCAN on three crystals like wurtzite, d₃₃ was 2 to 20% from the measured one, and a soft crystal's coefficients, or those whose electrons' and atoms' parts largely cancel, can be much further off."}, "notes": ["The coefficients are the independent ones of one domain, in Voigt's notation, with x along a and y in the plane of a and b. e is for a held strain, and d for a free crystal. Both change sign in the inverted crystal.", "The remaining notes are on the crystal's structure and ground state.", "The gap of a halide in r²SCAN is typically 25 to 35% too narrow, by our tests."], "values": {"largest_longitudinal_e_C_per_m2": 0.33, "largest_longitudinal_d_pC_per_N": 3.1, "largest_shear_d_pC_per_N": 6.3, "size_of_hydrostatic_d_pC_per_N": 0.0, "largest_longitudinal_g_mV_m_per_N": 67.2, "largest_thickness_coupling_k2_percent": 4.3, "largest_shear_thickness_coupling_k2_percent": 5.2, "largest_clamped_film_e31f_C_per_m2": 0.35, "largest_harvesting_figure_GPa": 2.8, "e_C_per_m2": {"e11": 0.33, "e14": -0.28}, "d_pC_per_N": {"d11": 3.1, "d14": -1.5}, "elastic_constants_GPa": {"C11": 62.2, "C12": -31.0, "C13": 31.4, "C33": 173, "C44": 69.9, "C14": -27.1}}, "structure": {"cell": {"a": 5, "c": 6.775}, "sites": [["In", "1a", 0, 0, 0], ["Al", "2d", "1/3", "2/3", 0.351], ["F", "3f", 0.5864, 0, 0.5], ["F", "6g", 0.0761, 0.352, 0.1933]], "relaxed_in": "r²SCAN", "starting_structure": "a calculated one, made by putting other elements into a structure from the Materials Project or the Crystallography Open Database and relaxing it with the learned potential PET-OMat"}, "ground_state": {"method": "r²SCAN", "program": "dft", "energy_above_hull_meV_per_atom": 28, "magnetic_order": "none"}, "notes_on_the_results": {"notes": ["The longitudinal e is largest in size along a, at +0.33 C/m². Of that, −0.07 comes from the electrons with the atoms held, and +0.40 from the atoms' shifts, to which the vibration at 187 cm⁻¹ (52% F and 45% In, by kinetic energy) gives +0.24.", "A plate's most nearly longitudinal thickness vibration has a coupling k² of up to 4.3%, with the plate's normal along (x, y, z) = (0.78, 0.62, 0.03). Along it, the static permittivity with the cell held is 5.0, and the stiffness against stretching is 60 GPa. A shear thickness vibration's k² is up to 5.2%, with the normal along (x, y, z) = (0.00, −0.99, 0.11). Its motion is along (x, y, z) = (1.00, 0.00, 0.00), with an e of 0.36 C/m² in size and a stiffness at zero field of 52.7 GPa. The static permittivity along that normal is 5.0.", "In a film that its substrate holds in the plane, the transverse coefficient e₃₁,f, which is the charge on its faces for a stretch in the plane, is up to 0.35 C/m² in size, with the film's normal along (x, y, z) = (0.07, 0.80, 0.60). With that normal, e₃₁,f is −0.35 C/m² for a stretch along (x, y, z) = (0.70, 0.39, −0.60), against +0.32 for one across that. Of the −0.35, +0.02 comes from the electrons with the atoms held, and −0.37 from the atoms' shifts. The harvesting figure e₃₁,f²/ε is up to 2.8 GPa, with the normal along (x, y, z) = (0.07, 0.80, 0.60), where the film's relative permittivity is 5.1.", "In size, the largest longitudinal d is 3.1 pC/N, along a. The largest voltage coefficient g of a plate with electrodes on its faces, which is d over the free crystal's permittivity, both along its normal, is 67.2 mV m/N, along a. The largest shear coefficient of any cut is 6.3 pC/N in size, with the field along (x, y, z) = (0.00, −0.99, 0.12), and the shear in a plane that contains the field. The crystal isn't polar, so an equal pressure on all sides gives no polarisation."]}, "run_times": {"this_property": ["r²SCAN DFPT Γ-point phonons, permittivity and Born charges with their ground state (12 atoms, 100 k-points, further k-points of its own for the field's response): 20 s on 16 vCPUs (AMD EPYC).", "r²SCAN single point with Berry-phase polarisation, 5 runs (12 atoms, 100 k-points): 11 to 15 s each on 4 vCPUs (AMD EPYC), summing to 60 s.", "Together these used 9.3 vCPU-minutes."]}}